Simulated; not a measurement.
{"formula": "K2PdHgH6", "space_group": "Fm-3m", "property": "spin–orbit splittings at the band edges", "method": {"name": "r²SCAN with spin–orbit coupling", "program": "dft", "known_error": "In our tests on 11 semiconductors with no atom heavier than tellurium, r²SCAN's split-off energies were typically 5% under the measured ones (in Carrier and Wei, arXiv:cond-mat/0403409), while its gaps are usually too narrow, and its spin splittings have had only one test against measurement (Sakano et al., arXiv:1205.3005)."}, "notes": ["The bands, and so the gap, were made self-consistent with spin–orbit coupling, with no atom moved.", "The crystal has an inversion, which with time reversal keeps every level twofold, so no band's spins are split.", "The remaining notes are on the crystal's structure and ground state.", "The gap in r²SCAN is typically 20 to 30% too narrow, by our tests.", "With spin–orbit coupling a gap in r²SCAN is usually too narrow, so it needn't be nearer the real one than the gap without."], "values": {"r²SCAN_gap_without_the_coupling_eV": 1.32, "r²SCAN_gap_with_the_coupling_eV": 1.08, "valence_top_at": "L", "conduction_bottom_at": "L", "valence_spin_splitting_meV": 0, "valence_spin_splitting_coefficient_α_eV_Å": 0, "conduction_spin_splitting_meV": 0, "conduction_spin_splitting_coefficient_α_eV_Å": 0}, "structure": {"cell": {"a": 8.337}, "sites": [["K", "8c", 0.25, 0.25, 0.25], ["Pd", "4a", 0, 0, 0], ["Hg", "4b", 0.5, 0.5, 0.5], ["H", "24e", 0.1972, 0, 0]], "relaxed_in": "r²SCAN", "starting_structure": "a calculated one from the Alexandria database"}, "ground_state": {"method": "r²SCAN", "program": "dft", "energy_above_hull_meV_per_atom": 35, "magnetic_order": "none"}, "notes_on_the_results": {"notes": ["Without the coupling, neither edge is a threefold level that lies clear of the other bands, so no split-off energy is given."]}, "run_times": {"this_property": ["r²SCAN+SOC single point with band energies (10 atoms, 4×4×4 k-mesh, with a search for the band edges over many further k-points): 4 s on 16 vCPUs (Intel Xeon)."]}}